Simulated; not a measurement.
{"formula": "Na2SnSe3", "space_group": "P2_1/c", "property": "electric field gradients and quadrupole couplings", "method": {"name": "r²SCAN+rVV10", "program": "dft", "known_error": "In our tests on 74 crystals, 83 quadrupole couplings of various elements lay typically 10% from the measured ones, and within 25% four times in five, though small ones can be far off."}, "notes": ["The gradients are for atoms at rest. Vzz is the tensor's principal value of largest size. A coupling is the size of eQVzz/h, for the isotope's tabulated quadrupole moment Q (Stone, IAEA, INDC(NDS)-0833, 2021). A site's number counts its element's sites in the structure's order.", "Spin–orbit coupling is left out, which can move the gradients at and beside Sn. In our tests it moved some heavy elements' by next to nothing, and Bi's in Bi₂Se₃ by over half.", "The remaining notes are on the crystal's structure and ground state.", "The gap in r²SCAN+rVV10 is typically 20 to 30% too narrow, by our tests."], "caution": "Some of these results are doubtful; see the notes after them.", "values": {"sites": {"Na1": {"Vzz_1e21_V_per_m2": 0.81, "asymmetry": 0.39, "Vzz_axis": "at 85° to its shortest bond (to Se)", "isotope": "23Na", "quadrupole_coupling_size_MHz": 2.05, "highest_NQR_line_MHz": 1.05}, "Na2": {"Vzz_1e21_V_per_m2": -0.36, "asymmetry": 0.6, "Vzz_axis": "at 46° to its shortest bond (to Se)", "isotope": "23Na", "quadrupole_coupling_size_MHz": 0.915, "highest_NQR_line_MHz": 0.484}, "Sn": {"Vzz_1e21_V_per_m2": 11.7, "asymmetry": 0.88}, "Se1": {"Vzz_1e21_V_per_m2": 35.5, "asymmetry": 0.01}, "Se2": {"Vzz_1e21_V_per_m2": 40.0, "asymmetry": 0.1}, "Se3": {"Vzz_1e21_V_per_m2": -29.5, "asymmetry": 0.57}}}, "structure": {"cell": {"a": 7.199, "b": 16.111, "c": 6.136, "beta": 112.83}, "sites": [["Na", "4e", 0.05, 0.165, 0.0113], ["Na", "4e", 0.2621, 0.5253, 0.1769], ["Sn", "4e", 0.4568, 0.1647, 0.6283], ["Se", "4e", 0.089, 0.1446, 0.5328], ["Se", "4e", 0.3011, 0.5508, 0.6787], ["Se", "4e", 0.4836, 0.6814, 0.259]], "relaxed_in": "r²SCAN+rVV10", "starting_structure": "a calculated one from the Materials Project"}, "ground_state": {"method": "r²SCAN+rVV10", "program": "dft", "energy_above_hull_meV_per_atom": 28, "magnetic_order": "none"}, "notes_on_the_results": {"notes": ["Where the asymmetry is near 1, Vzz's sign and axis say little.", "The remaining notes are on the crystal's structure and ground state.", "The crystal lies 28 meV per atom above another structure of this formula, one built by analogy with a form of Li₂SnS₃, in space group C2/c."]}, "run_times": {"this_property": ["r²SCAN+rVV10 single point with electric field gradients (24 atoms, 60 k-points): 41 s on 16 vCPUs (Intel Xeon)."]}}